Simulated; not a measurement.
{"formula": "ZrCuGeP", "space_group": "P4/nmm", "property": "electric field gradients and quadrupole couplings", "method": {"name": "r²SCAN", "program": "dft", "known_error": "In our tests on 74 crystals, 83 quadrupole couplings of various elements lay typically 10% from the measured ones, and within 25% four times in five, though small ones can be far off."}, "notes": ["The gradients are for atoms at rest. Vzz is the tensor's principal value of largest size. A coupling is the size of eQVzz/h, for the isotope's tabulated quadrupole moment Q (Stone, IAEA, INDC(NDS)-0833, 2021)."], "caution": "Some of these results are doubtful; see the notes after them.", "values": {"sites": {"Zr": {"Vzz_1e21_V_per_m2": 1.82, "asymmetry": 0.0, "isotope": "91Zr", "quadrupole_coupling_size_MHz": 7.76, "highest_NQR_line_MHz": 2.33}, "Cu": {"Vzz_1e21_V_per_m2": 1.1, "asymmetry": 0.0, "Vzz_axis": "along c", "isotope": "63Cu", "quadrupole_coupling_size_MHz": 5.85, "highest_NQR_line_MHz": 2.92}, "Ge": {"Vzz_1e21_V_per_m2": -14.1, "asymmetry": 0.0, "isotope": "73Ge", "quadrupole_coupling_size_MHz": 66.8, "highest_NQR_line_MHz": 11.1}, "P": {"Vzz_1e21_V_per_m2": 3.17, "asymmetry": 0.0}}}, "structure": {"origin_choice": 2, "cell": {"a": 3.636, "c": 9.502}, "sites": [["Zr", "2c", 0.25, 0.25, 0.2665], ["Cu", "2a", 0.75, 0.25, 0], ["Ge", "2b", 0.75, 0.25, 0.5], ["P", "2c", 0.25, 0.25, 0.8331]], "relaxed_in": "r²SCAN", "starting_structure": "a calculated one from the Alexandria database"}, "ground_state": {"method": "r²SCAN", "program": "dft", "energy_above_hull_meV_per_atom": 22, "magnetic_order": "none"}, "notes_on_the_results": {"notes": ["By Löwdin's projections, Cu's d orbitals hold 9.73 electrons, and dxy + dx²−y² − (dxz + dyz)/2 − dz² is +0.03, with z along the axis of Vzz. These counts move charge from anions to cations, so they compare only between sites with like neighbours, and to about 0.03 electron. A positive imbalance makes Vzz more positive, but uneven p orbitals, which aren't counted, often outweigh it.", "At Zr, Ge and P, a coarser mesh of k-points may change the gradient by up to a quarter, or by 0.04 × 10²¹ V/m² where it is small."]}, "run_times": {"this_property": ["r²SCAN single point with electric field gradients (8 atoms, 3,072 k-points): 14 s on 16 vCPUs (AMD EPYC).", "r²SCAN single point with electric field gradients (8 atoms, 1,568 k-points): 23 s on 4 vCPUs (AMD EPYC).", "r²SCAN single point (8 atoms, 726 k-points): 15 s on 4 vCPUs (AMD EPYC).", "Together these used 6.3 vCPU-minutes."]}}